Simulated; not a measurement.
{"material": "amorphous SiO₂/largely crystalline HfO₂ with an oxide layer of 50% Ta and 50% V", "family": "dipole layers between amorphous silica and largely crystalline hafnia", "design": {"dopant": "Ta", "codopant": "V", "share": 50}, "added_cations_1e14_per_cm2": {"Ta": 3.63, "V": 3.63}, "method": "Learned potentials made this structure. NEP89 quenched the two films, and PET-MAD relaxed them, and then, with every mass set to 25 u, melted the middle of the stack at 5000 K, held it at 3200 K for 4.5 ps, cooled it to 1400 K in 9 ps and then to 100 K, and relaxed it. r²SCAN at 500 eV (PAW, Γ point, dipole correction) then relaxed it for up to 12 steps, towards 0.12 eV/Å. Atoms tagged 0 stayed where the potentials put them, and those tagged 2 moved as one body. The undoped stacks' and crystalline oxides' values were calculated beforehand in the DFT code, with the same PAW files. A threshold shift is the vacuum step of a blank, which is the same stack with a layer of HfO₂, less this stack's.", "check_against_measurements": "This method missed its check: for six elements, differences between mean shifts were 0.32 V off, where 0.25 was allowed and predicting no change gives 0.44. That supports a large change's direction, and not its size. The other quantities are unchecked. No measured shift was compared for V.", "limits": "There is no silicon channel, gate metal or fixed charge, and the layer was put at the interface by hand. The potentials have no explicit long-range electrostatics. PET-MAD's energies favour large dipoles more than r²SCAN's do, so it probably exaggerates differences between layers. The slab's free faces can set its gap. The melt's height is fixed by an assumed volume for each oxide, which the added thickness mostly repeats.", "note": "This is one small glass. Its step scatters from glass to glass by 0.6 to 1.2 V, depending on the layer, so only the mean of many is a prediction. A state's shares are as the DFT code divides it among the atoms, and another division would give other shares.", "zero_of_the_shifts": "The blank only adds HfO₂ to HfO₂, which should shift nothing, yet its vacuum step lies 0.26 ± 0.05 V from that of the stack with no layer, for an unknown cause. So the zero of these shifts is unsure by about that much, and those from the blank were mostly more negative than the measured ones.", "threshold_shift_of_all_cells_V": {"mean": -0.324, "standard_error": 0.056, "cells": 124, "mean_from_the_stack_with_no_layer": -0.07}, "r2SCAN": {"vacuum_step_hafnia_less_silica_eV": -1.079, "slab_gap_eV": 1.914, "highest_filled_state_shares": {"Si": 0.0, "O": 0.94, "Hf": 0.06, "V": 0.0, "Ta": 0.0}, "lowest_empty_state_shares": {"Si": 0.0, "O": 0.24, "Hf": 0.03, "V": 0.71, "Ta": 0.01}, "threshold_shift_V": -0.704, "largest_force_left_eV_per_angstrom": 0.071, "dopants": {"Ta": {"effective_coordination_number": 5.17, "oxygen_bond_angstrom": 1.954, "share_of_its_oxygens_on_Si": 0.05, "share_of_its_oxygens_on_Hf": 0.68}, "V": {"effective_coordination_number": 4.12, "oxygen_bond_angstrom": 1.745, "share_of_its_oxygens_on_Si": 0.11, "share_of_its_oxygens_on_Hf": 0.56}}, "Si_O_Si_bridges": 46, "oxygens_on_one_Si": 4, "O_O_bonds": 0}, "structure_from_the_learned_potentials": {"cell_angstrom": [10.5, 10.5, 30.0], "elements": "Si Si Si O O Si O Si O O O O O Si O Si O Si O O O Si O O Si O O O O O Si Si Si O Si Si O Si O O O O Si O Si O O O O O Si Si O O O Si Si O O O Si O O Si O O O O O O O O O O Hf O Hf Hf Hf O O Hf O O O O O O Hf Hf O Hf Hf O O Hf Hf O O Hf Hf Hf O O O Hf O Hf O Hf Hf O O O O O Hf O O Hf O O O O O O O O O O Hf O O O O O Hf O O Hf O O O Hf O O V O O O Ta V O O O O O O V Ta O O O Ta O V Ta O O O O O", "tags": "0111111110000101010111011111001000110011111001111100000000010000100101112111222211211221122121221212212121112212111211221111212112112221212222211111111111111111111111111111", "positions_angstrom": [[6.223, 4.49, 6.63], [5.98, 4.259, 9.687], [8.366, 2.589, 10.523], [2.772, 4.222, 15.702], [10.14, 0.475, 15.796], [1.17, 5.713, 10.755], [0.977, 5.014, 9.316], [9.327, 7.356, 11.695], [10.25, 6.018, 11.508], [4.187, 0.811, 5.98], [7.568, 8.087, 6.081], [6.368, 3.982, 8.158], [7.666, 4.291, 5.882], [4.959, 7.206, 12.481], [9.73, 7.758, 7.562], [4.454, 1.483, 12.089], [4.166, 2.169, 8.174], [7.357, 0.73, 12.319], [9.373, 4.705, 7.817], [8.521, 1.814, 11.938], [3.856, 2.961, 12.358], [2.849, 9.515, 12.909], [4.89, 8.663, 6.435], [0.995, 8.349, 20.792], [7.625, 6.653, 14.06], [6.415, 5.743, 9.981], [8.094, 7.442, 10.665], [7.129, 10.348, 10.948], [3.679, 10.112, 8.273], [10.27, 10.38, 7.29], [7.494, 0.147, 9.372], [9.988, 9.17, 8.304], [6.169, 7.696, 6.89], [6.127, 0.39, 8.455], [6.619, 7.303, 10.027], [3.731, 4.396, 11.617], [9.416, 6.224, 5.533], [9.2, 7.764, 6.028], [9.652, 3.482, 10.191], [2.152, 4.745, 11.587], [3.664, 0.401, 12.988], [10.301, 8.592, 11.283], [1.239, 8.623, 10.5], [8.571, 9.499, 8.981], [10.389, 3.931, 8.829], [5.497, 7.854, 11.077], [8.311, 1.537, 9.292], [6.929, 3.322, 10.599], [1.902, 7.144, 10.515], [8.761, 7.486, 13.219], [9.216, 4.729, 6.186], [3.746, 9.859, 6.653], [6.428, 7.874, 8.514], [5.076, 3.48, 6.025], [2.205, 9.547, 6.113], [0.645, 10.102, 5.957], [0.906, 2.618, 6.287], [0.977, 9.071, 8.924], [0.717, 1.18, 5.485], [4.43, 4.15, 10.156], [3.995, 2.358, 6.554], [5.842, 6.102, 6.592], [2.51, 2.918, 6.162], [4.596, 0.791, 8.936], [4.41, 1.017, 10.518], [0.59, 2.769, 7.907], [10.373, 3.712, 5.611], [2.158, 9.569, 11.428], [10.183, 8.895, 5.262], [6.174, 7.155, 13.559], [5.969, 1.483, 12.622], [4.453, 5.672, 12.32], [9.803, 4.648, 22.916], [9.772, 3.52, 19.094], [4.631, 4.797, 19.396], [6.574, 3.45, 18.94], [1.054, 0.513, 23.209], [6.303, 8.421, 24.306], [2.799, 3.174, 24.308], [6.303, 9.895, 22.917], [4.56, 6.097, 21.057], [9.717, 2.069, 20.621], [6.302, 1.922, 22.723], [3.02, 1.228, 18.775], [5.862, 0.964, 18.888], [4.551, 1.878, 24.681], [1.053, 1.883, 24.681], [4.498, 0.741, 20.986], [8.151, 4.852, 19.41], [9.803, 3.176, 24.309], [2.804, 9.898, 22.923], [0.933, 10.011, 19.29], [6.3, 3.173, 24.308], [1.833, 5.788, 20.833], [1.053, 7.131, 24.682], [9.806, 8.425, 24.31], [6.43, 2.053, 20.594], [2.803, 1.925, 22.723], [7.896, 8.604, 20.996], [4.552, 0.511, 23.208], [4.55, 5.759, 23.202], [9.536, 7.709, 20.467], [6.306, 7.171, 22.719], [4.738, 8.715, 20.817], [8.049, 1.878, 24.68], [8.222, 0.141, 15.579], [6.27, 6.007, 18.965], [2.856, 2.216, 20.558], [8.054, 7.128, 24.675], [1.052, 5.764, 23.206], [6.368, 7.449, 20.622], [1.049, 4.325, 24.735], [7.825, 6.006, 21.072], [8.066, 3.358, 20.877], [7.989, 5.078, 13.804], [4.551, 4.319, 24.729], [9.719, 2.49, 17.331], [10.185, 1.133, 18.765], [9.809, 1.927, 22.725], [2.804, 8.423, 24.308], [9.182, 2.875, 15.149], [8.56, 4.296, 17.192], [4.754, 1.724, 16.429], [1.058, 0.761, 20.991], [8.051, 4.32, 24.731], [2.718, 3.804, 19.11], [9.805, 9.898, 22.922], [6.138, 8.646, 18.777], [2.242, 1.218, 15.809], [6.302, 4.645, 22.916], [2.919, 7.627, 20.683], [8.071, 0.864, 21.034], [4.554, 7.126, 24.675], [2.802, 7.174, 22.721], [9.813, 7.177, 22.722], [10.266, 5.276, 15.364], [8.052, 5.76, 23.204], [2.419, 6.943, 16.24], [2.8, 4.647, 22.92], [8.052, 0.509, 23.208], [4.555, 9.568, 24.733], [8.051, 9.57, 24.734], [1.055, 9.573, 24.738], [3.029, 2.682, 17.151], [1.811, 9.494, 14.189], [1.401, 9.609, 17.166], [1.328, 10.365, 15.698], [4.629, 3.972, 17.514], [5.263, 6.951, 16.67], [4.053, 9.182, 17.394], [7.08, 7.506, 17.414], [0.961, 4.779, 19.786], [3.541, 6.74, 18.776], [7.716, 6.685, 15.697], [3.794, 8.196, 13.029], [1.02, 3.31, 20.859], [0.979, 3.24, 16.97], [9.849, 8.988, 19.014], [8.507, 4.359, 15.367], [1.366, 5.235, 16.301], [8.465, 6.899, 18.51], [7.602, 9.11, 16.556], [4.651, 3.292, 20.74], [4.662, 10.02, 19.283], [2.836, 9.32, 19.523], [3.764, 7.524, 17.211], [6.13, 2.744, 17.068], [7.77, 10.476, 13.678], [1.064, 5.529, 18.159], [10.014, 5.673, 20.174], [7.753, 1.55, 16.905], [6.713, 3.732, 15.621]]}, "structure_after_r2SCAN": {"cell_angstrom": [10.5, 10.5, 30.0], "elements": "Si Si Si O O Si O Si O O O O O Si O Si O Si O O O Si O O Si O O O O O Si Si Si O Si Si O Si O O O O Si O Si O O O O O Si Si O O O Si Si O O O Si O O Si O O O O O O O O O O Hf O Hf Hf Hf O O Hf O O O O O O Hf Hf O Hf Hf O O Hf Hf O O Hf Hf Hf O O O Hf O Hf O Hf Hf O O O O O Hf O O Hf O O O O O O O O O O Hf O O O O O Hf O O Hf O O O Hf O O V O O O Ta V O O O O O O V Ta O O O Ta O V Ta O O O O O", "tags": "0111111110000101010111011111001000110011111001111100000000010000100101112111222211211221122121221212212121112212111211221111212112112221212222211111111111111111111111111111", "positions_angstrom": [[6.223, 4.49, 6.63], [6.069, 4.288, 9.695], [8.383, 2.566, 10.497], [3.017, 4.004, 15.285], [10.326, 0.305, 15.516], [1.247, 5.702, 10.687], [1.03, 4.971, 9.274], [9.458, 7.396, 11.644], [10.323, 6.037, 11.398], [4.187, 0.811, 5.98], [7.568, 8.087, 6.081], [6.368, 3.982, 8.158], [7.666, 4.291, 5.882], [5.098, 7.168, 12.439], [9.73, 7.758, 7.562], [4.512, 1.495, 12.078], [4.166, 2.169, 8.174], [7.378, 0.693, 12.248], [9.373, 4.705, 7.817], [8.555, 1.762, 11.888], [3.941, 2.983, 12.312], [3.007, 9.474, 12.763], [4.89, 8.663, 6.435], [1.206, 8.069, 20.361], [7.816, 6.484, 13.844], [6.733, 5.697, 9.982], [8.194, 7.556, 10.661], [7.097, 10.347, 10.883], [3.679, 10.112, 8.273], [10.27, 10.38, 7.29], [7.5, 0.16, 9.331], [9.988, 9.17, 8.304], [6.169, 7.696, 6.89], [6.127, 0.39, 8.455], [6.744, 7.281, 9.995], [3.796, 4.428, 11.612], [9.416, 6.224, 5.533], [9.2, 7.764, 6.028], [9.648, 3.496, 10.188], [2.213, 4.757, 11.561], [3.68, 0.42, 12.948], [10.466, 8.619, 11.306], [1.354, 8.603, 10.443], [8.571, 9.499, 8.981], [10.389, 3.931, 8.829], [5.556, 7.751, 10.993], [8.337, 1.539, 9.246], [6.92, 3.249, 10.587], [1.989, 7.115, 10.412], [8.951, 7.456, 13.186], [9.216, 4.729, 6.186], [3.746, 9.859, 6.653], [6.428, 7.874, 8.514], [5.076, 3.48, 6.025], [2.205, 9.547, 6.113], [0.645, 10.102, 5.957], [0.906, 2.618, 6.287], [0.977, 9.071, 8.924], [0.717, 1.18, 5.485], [4.514, 4.302, 10.148], [3.995, 2.358, 6.554], [5.842, 6.102, 6.592], [2.51, 2.918, 6.162], [4.596, 0.791, 8.936], [4.443, 1.038, 10.511], [0.59, 2.769, 7.907], [10.373, 3.712, 5.611], [2.394, 9.513, 11.258], [10.183, 8.895, 5.262], [6.381, 7.068, 13.418], [6.017, 1.452, 12.634], [4.494, 5.67, 12.378], [10.03, 4.396, 22.488], [10.026, 3.28, 18.68], [4.816, 4.568, 18.99], [6.83, 3.196, 18.518], [1.281, 0.261, 22.782], [6.53, 8.17, 23.878], [3.026, 2.923, 23.881], [6.53, 9.644, 22.489], [4.788, 5.859, 20.634], [9.961, 1.825, 20.2], [6.53, 1.671, 22.296], [3.294, 1.007, 18.363], [6.076, 0.718, 18.465], [4.778, 1.626, 24.254], [1.28, 1.632, 24.254], [4.729, 0.502, 20.572], [8.398, 4.588, 18.998], [10.03, 2.925, 23.881], [3.031, 9.646, 22.495], [1.114, 9.74, 18.903], [6.527, 2.922, 23.88], [2.1, 5.531, 20.379], [1.28, 6.88, 24.254], [10.033, 8.174, 23.883], [6.666, 1.811, 20.16], [3.03, 1.674, 22.295], [8.087, 8.366, 20.618], [4.78, 0.26, 22.78], [4.778, 5.508, 22.774], [9.72, 7.456, 20.079], [6.533, 6.92, 22.292], [4.942, 8.484, 20.437], [8.276, 1.627, 24.252], [8.416, -0.149, 15.339], [6.48, 5.754, 18.534], [3.085, 1.967, 20.141], [8.281, 6.877, 24.247], [1.279, 5.513, 22.778], [6.574, 7.219, 20.229], [1.276, 4.074, 24.307], [8.058, 5.773, 20.648], [8.307, 3.122, 20.469], [8.193, 4.954, 13.428], [4.778, 4.068, 24.302], [9.966, 2.259, 16.905], [10.465, 0.91, 18.351], [10.036, 1.676, 22.297], [3.031, 8.172, 23.881], [9.426, 2.68, 14.736], [8.806, 4.062, 16.792], [4.984, 1.517, 15.986], [1.288, 0.514, 20.58], [8.278, 4.069, 24.303], [2.934, 3.565, 18.683], [10.032, 9.646, 22.494], [6.314, 8.401, 18.394], [2.456, 0.905, 15.551], [6.529, 4.393, 22.489], [3.137, 7.4, 20.262], [8.306, 0.632, 20.591], [4.781, 6.875, 24.247], [3.029, 6.923, 22.294], [10.041, 6.926, 22.295], [10.492, 5.065, 14.937], [8.279, 5.508, 22.776], [2.632, 6.734, 15.796], [3.027, 4.396, 22.492], [8.28, 0.258, 22.781], [4.782, 9.316, 24.306], [8.279, 9.318, 24.306], [1.282, 9.322, 24.311], [3.261, 2.469, 16.734], [1.846, 9.282, 13.905], [1.539, 9.25, 16.837], [1.471, 10.111, 15.427], [4.871, 3.751, 17.109], [5.45, 6.707, 16.267], [4.245, 8.968, 16.974], [7.261, 7.201, 17.098], [1.198, 4.534, 19.354], [3.74, 6.523, 18.354], [7.932, 6.329, 15.458], [4.029, 8.242, 13.005], [1.262, 3.068, 20.444], [1.216, 3.011, 16.531], [9.979, 8.796, 18.668], [8.732, 4.148, 14.968], [1.597, 5.019, 15.863], [8.687, 6.656, 18.18], [7.799, 8.796, 16.233], [4.877, 3.05, 20.305], [4.866, 9.786, 18.88], [3.046, 9.099, 19.122], [3.961, 7.308, 16.79], [6.353, 2.533, 16.642], [7.826, 10.307, 13.502], [1.294, 5.288, 17.719], [10.262, 5.426, 19.766], [7.981, 1.33, 16.549], [6.955, 3.496, 15.187]]}, "run_times": ["melt and quench of 2 cells with the learned potential PET-MAD, 64 runs (172 atoms): 1,992 to 7,139 s each on 4 vCPUs (AMD EPYC, Intel Xeon).", "r²SCAN relaxation, 128 runs (172 atoms): 123 to 1,000 s each on 16 vCPUs (AMD EPYC, Intel Xeon).", "HSE06 single point, 4 runs (172 atoms): 624 to 1,039 s each on 16 vCPUs (AMD EPYC, Intel Xeon)."]}